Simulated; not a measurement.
{"formula": "Sc6Ge2SeS3", "space_group": "C2/m", "property": "Bader charges", "method": {"name": "r²SCAN, with Bader's analysis of the density", "program": "our DFT code", "known_error": "In our tests on over 100 crystals, our DFT code's and VASP's mean charges of an element differed by 0.01 e in the median, and by about 0.3 e at most, in perchlorates, where our DFT code's match a calculation with all the electrons."}, "notes": ["Sites are numbered by element in the order of the structure's list, and are given only where an element's atoms differ by 0.05 e or more.", "A Bader charge is not an oxidation state: in a salt it's usually smaller, and in an alloy it also counts how the atoms share the space.", "Our own script averages the atoms' charges, and gives any maximum of the density on a bond between two like atoms of a non-metal or metalloid to those atoms.", "Electrons between the atoms, as in an electride, count as an atom's unless the density has a maximum there."], "values": {"mean_charges_e": {"Sc": 1.63, "Ge": -1.87, "Se": -1.44, "S": -1.54}, "charges_of_unlike_sites_e": {"S1": -1.58, "S2": -1.52}, "mean_basin_volumes_Å3": {"Sc": 11.1, "Ge": 29.2, "Se": 28.4, "S": 26.1}}, "structure": {"cell": {"a": 16.537, "b": 3.782, "c": 7.614, "beta": 103.23}, "sites": [["Sc", "4i", 0.1664, 0, 0.5842], ["Sc", "4i", 0.1701, 0, 0.0905], ["Sc", "4i", 0.4967, 0, 0.7364], ["Ge", "4i", 0.3331, 0, 0.6659], ["Se", "2a", 0, 0, 0], ["S", "2c", 0, 0, 0.5], ["S", "4i", 0.3358, 0, 0.1641]], "relaxed_in": "r²SCAN", "starting_structure": "a calculated one from the Alexandria database"}, "ground_state": {"method": "r²SCAN", "program": "our DFT code", "energy_above_hull_meV_per_atom": 21, "magnetic_order": "none"}, "run_times": {"this_property": ["Our DFT code, r²SCAN single point with Bader charges (12 atoms, 450 k-points): 21 s on 16 vCPUs (AMD EPYC)."]}}